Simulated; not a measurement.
{"formula": "Cu2CdGeTeSe3", "space_group": "Cm", "property": "point defect", "of": {"defect": "Sb on Ge's site"}, "method": {"name": "HSE06 supercell at one k-point, with the atoms held where r²SCAN+rVV10 left them after a search in PBEsol, and corrected for its size", "program": "VASP 6.6.1, with our DFT code for the band gap and the permittivities, our DFT code for the step to the valence-band top, and pydefect 0.10.1 for the correction", "known_error": "Twenty donors' levels were 0.13 eV from measured ones on average, but the eight deeper than 0.1 eV were 0.3 off and the worst 1.2. Any check of this hybrid's levels against measurement, here or in the notes, used r²SCAN's step from the supercell's highest filled level to the valence-band top. None was repeated with the hybrid's own step, which is used here. That step is calculated in our DFT code, and is taken to be the same in VASP."}, "notes": ["Charges from +1 to −1 were calculated, in a supercell of 48 atoms whose images lie 10.8 Å apart. There, at one mean-value k-point, away from Γ, VASP relaxed eleven defect structures with PBEsol, and then, with r²SCAN+rVV10, the best at each charge that the defect held. A relaxation stops, often at its first step in the second functional, once it is predicted to gain under 4 meV more in the first or 8 meV in the second, and that gain is counted. One that runs out of steps may have up to 50 meV left. The size correction (after Kumagai and Oba) uses a static permittivity of 12.7 to 13.5 by axis, from our DFT code's perturbation theory with r²SCAN. That functional gives this crystal a direct gap of only 0.16 eV, so the permittivity is a rough one, from a coarse k-mesh that avoids the points of high symmetry.", "Only the nearest neighbours are listed, so longer bonds may be left out.", "The remaining notes are on the crystal's structure and ground state.", "The ground state's two gaps alone don't show whether spin–orbit coupling has inverted the bands.", "r²SCAN+rVV10 puts Cu's and Ag's filled d levels too high, so such a compound's gap is typically 0.6 to 1.1 eV too narrow, and can close."], "caution": "Some of these results are doubtful; see the notes after them.", "values": {"host_band_gap_eV": 0.8, "stable_charges": [1, 0], "transition_levels": [{"charges": "+1/0", "above_valence_band_eV": 0.62, "below_conduction_band_eV": 0.18}]}, "structure": {"cell": {"a": 8.29, "b": 8.259, "c": 6.937, "beta": 125.91}, "sites": [["Cu", "4b", 0, 0.2365, 0], ["Cd", "2a", 0.4921, 0, 0.4749], ["Ge", "2a", 0.978, 0, 0.4824], ["Te", "2a", 0.3632, 0, 0.7678], ["Se", "2a", 0.8868, 0, 0.7536], ["Se", "4b", 0.3545, 0.2704, 0.2157]], "relaxed_in": "r²SCAN+rVV10", "starting_structure": "a calculated one from the Open Quantum Materials Database"}, "ground_state": {"method": "r²SCAN+rVV10", "program": "our DFT code", "energy_above_hull_meV_per_atom": 17, "magnetic_order": "none"}, "notes_on_the_results": {"notes": ["VASP then ran HSE06 on three of the defect's structures and on the perfect cell, with the atoms held. Those are the states that were stable in r²SCAN or might become so, and the hybrid hasn't tested any other charge. The valence-band top is the perfect cell's highest level, moved by HSE06's own step from its k-point to the true top, and the gap of 0.8 eV is HSE06's by our DFT code. These values leave out spin–orbit coupling, which narrows the ground state's gap by 0.07 eV. The step from the perfect cell's highest filled level to the valence-band top is 0.14 eV, by two HSE06 runs in our DFT code on r²SCAN+rVV10's structures: the perfect supercell at its one k-point, and the crystal's own cell on a k-mesh. Having only one k-point shifts that level, usually downwards through the exact exchange, and counting the step from it cancels that error.", "As the Fermi level rises through the gap, the defect's charge goes from +1 to 0. (+1/0) lies 0.62 eV above the valence-band top and 0.18 eV below the conduction-band bottom. No negative state was found to be stable in the gap (though the crossing (0/−1) lies only 0.13 eV inside the conduction band).", "Counting from the valence-band top, the study from r²SCAN+rVV10's energies, in the same gap, has (+1/0) at 0.58 eV.", "At a charge of +1, it has 3 Se at 2.58 Å and 1 Te at 2.75 Å, where Ge had 3 Se at 2.41 Å and 1 Te at 2.59 Å. At a charge of 0, with one unpaired electron and 56% of the atoms' spin on three Se, it has 3 Se at 2.67 to 2.69 Å and 1 Te at 2.84 Å, where Ge had 3 Se at 2.41 Å and 1 Te at 2.59 Å.", "Not every starting structure settled in the search for a distortion that traps an electron at a charge of +1, so a lower state at a charge of 0 may have been missed."]}, "run_times": {"this_property": ["Our DFT code, r²SCAN single point, 2 runs (8 atoms): 12 s (60 k-points) and 26 s (200 k-points) on 4 vCPUs (AMD EPYC).", "Our DFT code, r²SCAN single point with band energies (8 atoms, 128 k-points, bands at 172 k-points): 19 s on 16 vCPUs (AMD EPYC).", "Our DFT code, r²SCAN single point with band energies (8 atoms, 128 k-points, bands at 15 k-points): 20 s on 4 vCPUs (AMD EPYC).", "Our DFT code, HSE06 single point with band energies, 2 runs (8 atoms, 75 k-points): 2.6 min (bands at 5 k-points) and 2.8 min (bands at 3 k-points) on 16 vCPUs (AMD EPYC).", "Our DFT code, HSE06 single point (8 atoms, 75 k-points): 73 s on 16 vCPUs (AMD EPYC).", "Our DFT code, r²SCAN single point with band energies (8 atoms, 100 k-points, bands at 4 k-points): 16 s on 4 vCPUs (AMD EPYC).", "Our DFT code, r²SCAN DFPT permittivity and Born charges with their ground state (8 atoms, 45 k-points): 3.2 min on 16 vCPUs (AMD EPYC).", "Our DFT code, r²SCAN DFPT Γ-point phonons with their ground state (8 atoms, 45 k-points): 16 min on 16 vCPUs (AMD EPYC).", "pydefect, finite-size charge corrections, 12 runs: 2 to 3 s each on 4 vCPUs (AMD EPYC), summing to 26 s.", "Our DFT code, HSE06 single point of the perfect supercell for the step to the valence-band top (48 atoms, 1 k-point): 2.0 min on 16 vCPUs (Intel Xeon).", "Our DFT code, HSE06 single point with band edges for the step to the valence-band top (8 atoms, 125 k-points): 2.9 min on 16 vCPUs (Intel Xeon).", "Its runs, timed or not, include those on the perfect crystal, and the semilocal search for the defect's structures."]}}